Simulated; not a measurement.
{"formula": "MgMn3I8", "space_group": "R-3m", "property": "magnetic ground state among collinear orders", "method": {"name": "r²SCAN+U+rVV10 (U = 1.7 eV on Mn)", "program": "dft", "known_error": "On oxides and halides with a U in our tests, it told rightly whether a magnet has a net moment or is an antiferromagnet in 158 of 184, missed measured ordered moments by 0.3 μB on average, and gave an order to 10 of 11 that really have none. Its competing phases and elements may have used any of our builds. Put on one zero, their energies agreed within 0.13 meV per atom in nine of ten, but about one magnetic run in fifty ended in another state."}, "notes": ["The moments are spins alone, and a site's is that within a sphere whose radius is about 0.4 of its atom's shortest bond.", "A label such as I2 counts that element's sites, in the structure's order.", "The values with spin–orbit coupling rest on a further run, with no atom moved and the spins started along c. All the others leave it out.", "In our tests on five chlorides and bromides, the gap in r²SCAN with a U was up to 1.5 eV too narrow.", "With spin–orbit coupling a gap in r²SCAN+U+rVV10 is usually too narrow, so it needn't be nearer the real one than the gap without."], "caution": "Some of these results are doubtful; see the notes after them.", "values": {"magnetic_order": "antiferromagnetic", "kind_of_order_is_decided_in_this_method": true, "net_moment_μB_per_formula_unit": 0.0, "site_moments_μB": {"Mn": [4.63, -4.63], "I2": [0.04, -0.04], "I1": [0.06, -0.06]}, "with_spin_orbit": {"sizes_of_spin_moments_μB": {"Mn": 4.63}}, "without_it_on_the_same_k_points": {"sizes_of_spin_moments_μB": {"Mn": 4.63}}, "list_of_orders": [{"order": "the ground state's order (spins opposed in none of the Mn–Mn pairs at 4.15 Å, none at 7.18 Å and all at 7.28 Å)", "energy_meV_per_magnetic_atom": -1.3}, {"order": "parallel spins", "energy_meV_per_magnetic_atom": 0}, {"order": "spins opposed in 2/3 of the Mn–Mn pairs at 4.15 Å, 1/3 at 7.18 Å and 1/3 at 7.28 Å", "energy_meV_per_magnetic_atom": 0.0}, {"order": "spins opposed in 2/3 of the Mn–Mn pairs at 4.15 Å, 2/3 at 7.18 Å and 1/3 at 7.28 Å", "energy_meV_per_magnetic_atom": 0.9}]}, "structure": {"cell": {"a": 8.292, "c": 20.612}, "sites": [["Mg", "3a", 0, 0, 0], ["Mn", "9e", 0.5, 0, 0], ["I", "6c", 0, 0, 0.2525], ["I", "18h", 0.1666, 0.8334, 0.5857]], "relaxed_in": "r²SCAN+U+rVV10 (U = 1.7 eV on Mn)", "starting_structure": "a calculated one from the Alexandria database"}, "ground_state": {"method": "r²SCAN+U+rVV10", "program": "dft", "energy_above_hull_meV_per_atom": 0}, "notes_on_the_results": {"notes": ["By their coarse meshes of k-points, the list's energies can be several meV off.", "The crystal's relaxation began in space group C2/m with 12 atoms in the primitive cell, and ended within 0.03 Å of the higher symmetry of space group R-3m.", "Spins are parallel out to 7.18 Å, and opposed in all of the Mn–Mn pairs at 7.28 Å and in none at 8.29 Å. The spins form alternating (001) layers, 6.9 Å apart.", "This is the lowest state found from ten collinear starts. The list's distances and energies, per Mn, are from rougher runs with fewer k-points, on the structure relaxed from parallel spins. With the two compared states relaxed and with the full k-points, this state lies 1.3 meV per Mn below parallel spins. The list leaves out further states, from +1.7 up.", "The ground state's band edges weren't searched for again with spin–orbit coupling, so its gap with that may be too wide."]}}